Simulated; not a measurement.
{"material": "amorphous SiO₂/largely crystalline HfO₂ with an oxide layer of 50% La and 50% Ta", "family": "dipole layers between amorphous silica and largely crystalline hafnia", "design": {"dopant": "La", "codopant": "Ta", "share": 50}, "added_cations_1e14_per_cm2": {"La": 3.63, "Ta": 3.63}, "method": "Learned potentials made this structure. NEP89 quenched the two films, and PET-MAD relaxed them, and then, with every mass set to 25 u, melted the middle of the stack at 5000 K, held it at 3200 K for 4.5 ps, cooled it to 1400 K in 9 ps and then to 100 K, and relaxed it. r²SCAN at 500 eV (PAW, Γ point, dipole correction) then relaxed it for up to 12 steps, towards 0.12 eV/Å. Atoms tagged 0 stayed where the potentials put them, and those tagged 2 moved as one body. The undoped stacks' and crystalline oxides' values were calculated beforehand in the DFT code, with the same PAW files. A threshold shift is the vacuum step of a blank, which is the same stack with a layer of HfO₂, less this stack's.", "check_against_measurements": "This method missed its check: for six elements, differences between mean shifts were 0.32 V off, where 0.25 was allowed and predicting no change gives 0.44. That supports a large change's direction, and not its size. The other quantities are unchecked.", "limits": "There is no silicon channel, gate metal or fixed charge, and the layer was put at the interface by hand. The potentials have no explicit long-range electrostatics. PET-MAD's energies favour large dipoles more than r²SCAN's do, so it probably exaggerates differences between layers. The slab's free faces can set its gap. The melt's height is fixed by an assumed volume for each oxide, which the added thickness mostly repeats.", "note": "This is one small glass. Its step scatters from glass to glass by 0.6 to 1.2 V, depending on the layer, so only the mean of many is a prediction. A state's shares are as the DFT code divides it among the atoms, and another division would give other shares.", "zero_of_the_shifts": "The blank only adds HfO₂ to HfO₂, which should shift nothing, yet its vacuum step lies 0.26 ± 0.05 V from that of the stack with no layer, for an unknown cause. So the zero of these shifts is unsure by about that much, and those from the blank were mostly more negative than the measured ones.", "threshold_shift_of_all_cells_V": {"mean": -0.384, "standard_error": 0.066, "cells": 128, "mean_from_the_stack_with_no_layer": -0.119}, "r2SCAN": {"vacuum_step_hafnia_less_silica_eV": -1.328, "slab_gap_eV": 4.216, "highest_filled_state_shares": {"O": 0.95, "Si": 0.03, "Hf": 0.0, "Ta": 0.0, "La": 0.01}, "lowest_empty_state_shares": {"O": 0.39, "Si": 0.0, "Hf": 0.57, "Ta": 0.03, "La": 0.01}, "threshold_shift_V": 0.062, "largest_force_left_eV_per_angstrom": 0.077, "dopants": {"La": {"effective_coordination_number": 5.95, "oxygen_bond_angstrom": 2.472, "share_of_its_oxygens_on_Si": 0.38, "share_of_its_oxygens_on_Hf": 0.42}, "Ta": {"effective_coordination_number": 4.28, "oxygen_bond_angstrom": 1.902, "share_of_its_oxygens_on_Si": 0.33, "share_of_its_oxygens_on_Hf": 0.33}}, "Si_O_Si_bridges": 42, "oxygens_on_one_Si": 12, "O_O_bonds": 0}, "structure_from_the_learned_potentials": {"cell_angstrom": [10.5, 10.5, 30.0], "elements": "O O Si O O O O O O Si Si O Si Si Si O O O Si O O O Si O O O Si Si O O Si O O O Si O Si O O Si O O O O O Si O Si O Si Si O O Si Si Si O O O O O Si O O O O Si Si O O O O Hf O O Hf Hf O O Hf O O O Hf O O O O O O O O O Hf O O O Hf Hf O O Hf O Hf O O Hf O Hf O Hf O O O Hf O Hf Hf O O O O O Hf Hf O Hf Hf Hf Hf O O O O O O Hf O O O O Hf O O Ta La La La O O O Ta O O Ta O O O O O La O O O Ta O O O", "tags": "011110111000001011111011111000010110111000100010011000110110111011010101211221211111222112112222112221111222212121111222221121121111112211222222111111111111111111111111", "positions_angstrom": [[4.499, 5.243, 8.289], [2.046, 2.601, 9.852], [5.24, 2.968, 15.581], [0.576, 10.079, 14.266], [5.904, 7.476, 12.708], [5.368, 9.921, 8.118], [4.176, 7.057, 15.792], [9.881, 0.314, 9.941], [9.809, 9.321, 12.037], [0.792, 3.009, 8.939], [7.914, 2.068, 6.665], [8.447, 5.785, 8.798], [2.76, 0.124, 5.925], [0.438, 2.083, 6.154], [8.958, 6.645, 10.064], [2.792, 8.955, 5.511], [1.382, 6.087, 12.634], [9.514, 8.13, 9.61], [0.435, 10.306, 12.677], [10.042, 5.841, 10.935], [1.844, 9.774, 12.041], [0.823, 3.657, 5.77], [6.618, 6.253, 11.884], [5.98, 1.124, 10.115], [8.197, 1.787, 11.398], [2.005, 9.967, 20.866], [3.168, 2.749, 10.992], [3.788, 9.513, 8.312], [1.086, 4.467, 8.22], [6.609, 2.054, 5.66], [2.963, 7.455, 6.342], [5.808, 5.716, 10.576], [4.731, 3.863, 6.035], [7.634, 9.756, 10.674], [4.502, 5.078, 9.918], [4.02, 1.155, 5.506], [2.751, 5.339, 12.261], [7.023, 5.115, 12.903], [7.817, 7.03, 11.119], [8.201, 5.135, 7.341], [9.337, 1.757, 5.912], [6.716, 5.608, 6.772], [0.168, 1.346, 12.192], [8.079, 3.522, 7.369], [2.84, 0.066, 7.544], [6.01, 0.874, 8.534], [4.428, 3.498, 10.3], [5.057, 2.26, 6.192], [9.622, 5.495, 6.571], [9.726, 1.659, 10.887], [7.042, 0.67, 11.242], [3.342, 8.028, 7.819], [1.396, 0.926, 5.464], [5.08, 5.308, 6.76], [3.316, 10.17, 11.433], [3.836, 5.635, 15.152], [7.493, 1.018, 7.855], [4.208, 9.424, 12.549], [3.636, 5.861, 13.538], [1.676, 6.366, 6.359], [3.275, 5.784, 10.775], [10.302, 5.694, 12.547], [10.039, 2.941, 9.959], [4.261, 6.503, 5.961], [3.491, 9.641, 9.918], [2.674, 3.71, 12.224], [0.707, 5.04, 6.708], [9.221, 9.434, 10.516], [0.707, 1.94, 7.736], [3.502, 1.276, 11.538], [5.08, 1.998, 7.805], [6.385, 0.395, 12.672], [9.031, 4.556, 22.997], [3.336, 7.386, 18.531], [5.742, 0.266, 17.184], [3.78, 1.969, 24.102], [7.28, 1.97, 24.104], [10.167, 4.925, 16.192], [5.529, 5.918, 24.477], [1.99, 8.706, 19.172], [3.562, 10.052, 18.764], [5.402, 4.757, 20.876], [6.833, 2.399, 19.686], [9.142, 8.785, 18.771], [0.276, 8.693, 22.721], [9.032, 3.114, 24.526], [3.779, 8.692, 22.718], [1.962, 7.344, 20.678], [7.823, 8.95, 14.226], [3.784, 5.97, 22.518], [5.015, 4.522, 15.23], [0.413, 7.475, 18.48], [7.274, 8.691, 22.719], [9.024, 9.805, 23.004], [7.278, 5.972, 22.518], [9.025, 0.67, 24.476], [2.001, 4.748, 20.869], [0.33, 6.122, 20.341], [5.527, 9.808, 23.007], [7.284, 3.442, 22.71], [2.029, 3.111, 24.52], [0.228, 0.959, 20.411], [6.718, 2.452, 15.156], [5.48, 3.779, 19.082], [9.134, 7.301, 20.335], [0.28, 5.972, 22.517], [5.532, 4.558, 22.995], [5.528, 0.673, 24.483], [0.276, 7.215, 24.107], [9.199, 4.779, 20.77], [3.778, 7.216, 24.107], [7.213, 4.947, 18.945], [9.024, 8.36, 24.531], [8.967, 1.943, 20.823], [8.718, 3.363, 19.394], [2.125, 2.169, 17.465], [7.226, 6.458, 20.279], [0.278, 1.969, 24.101], [2.027, 5.916, 24.473], [3.782, 3.44, 22.708], [2.028, 0.67, 24.474], [0.276, 0.721, 22.517], [8.33, 2.884, 17.443], [7.402, 0.616, 20.408], [7.274, 7.216, 24.108], [0.882, 5.038, 18.617], [2.079, 3.355, 19.141], [2.027, 9.803, 23.002], [3.687, 0.672, 20.459], [3.708, 6.184, 20.325], [8.635, 0.773, 15.75], [4.093, 2.181, 19.235], [2.004, 1.963, 20.622], [8.084, 0.225, 18.471], [3.786, 0.721, 22.52], [2.027, 8.359, 24.529], [3.773, 1.054, 17.13], [7.345, 7.888, 18.672], [7.275, 0.722, 22.52], [0.28, 3.441, 22.706], [5.525, 8.363, 24.536], [2.031, 4.555, 22.995], [9.028, 5.918, 24.475], [5.53, 3.116, 24.522], [0.965, 5.935, 16.815], [5.283, 8.347, 17.578], [2.746, 8.71, 14.5], [8.262, 4.43, 14.629], [9.065, 9.909, 20.767], [3.703, 4.741, 18.84], [9.916, 4.263, 13.121], [6.069, 9.184, 13.489], [0.42, 10.151, 18.779], [5.113, 9.288, 15.025], [7.362, 1.376, 16.856], [8.038, 6.654, 15.802], [0.722, 7.446, 15.667], [0.086, 2.552, 19.067], [9.388, 8.946, 16.741], [5.4, 7.269, 20.242], [0.342, 0.611, 16.487], [2.466, 5.143, 15.93], [5.454, 2.891, 17.214], [4.057, 1.931, 15.314], [9.136, 7.877, 15.116], [9.581, 6.789, 13.546], [5.555, 10.34, 20.824], [2.574, 10.128, 16.326]]}, "structure_after_r2SCAN": {"cell_angstrom": [10.5, 10.5, 30.0], "elements": "O O Si O O O O O O Si Si O Si Si Si O O O Si O O O Si O O O Si Si O O Si O O O Si O Si O O Si O O O O O Si O Si O Si Si O O Si Si Si O O O O O Si O O O O Si Si O O O O Hf O O Hf Hf O O Hf O O O Hf O O O O O O O O O Hf O O O Hf Hf O O Hf O Hf O O Hf O Hf O Hf O O O Hf O Hf Hf O O O O O Hf Hf O Hf Hf Hf Hf O O O O O O Hf O O O O Hf O O Ta La La La O O O Ta O O Ta O O O O O La O O O Ta O O O", "tags": "011110111000001011111011111000010110111000100010011000110110111011010101211221211111222112112222112221111222212121111222221121121111112211222222111111111111111111111111", "positions_angstrom": [[4.499, 5.243, 8.289], [2.079, 2.578, 9.805], [5.399, 2.728, 15.303], [0.513, 9.79, 14.167], [5.916, 7.368, 12.599], [5.368, 9.921, 8.118], [4.347, 6.802, 15.7], [9.865, 0.337, 9.882], [9.862, 9.199, 11.875], [0.792, 3.009, 8.939], [7.914, 2.068, 6.665], [8.447, 5.785, 8.798], [2.76, 0.124, 5.925], [0.438, 2.083, 6.154], [9.023, 6.674, 9.993], [2.792, 8.955, 5.511], [1.457, 6.035, 12.577], [9.476, 8.157, 9.454], [0.435, 10.164, 12.606], [10.204, 5.912, 10.77], [1.891, 9.714, 12.027], [0.823, 3.657, 5.77], [6.684, 6.187, 11.78], [5.985, 1.122, 10.115], [8.209, 1.769, 11.395], [2.189, 9.609, 20.601], [3.202, 2.706, 10.944], [3.788, 9.513, 8.312], [1.086, 4.467, 8.22], [6.609, 2.054, 5.66], [2.963, 7.455, 6.342], [5.887, 5.691, 10.459], [4.731, 3.863, 6.035], [7.638, 9.75, 10.63], [4.553, 5.039, 9.89], [4.02, 1.155, 5.506], [2.812, 5.271, 12.196], [7.053, 5.001, 12.752], [7.918, 6.99, 11.106], [8.201, 5.135, 7.341], [9.337, 1.757, 5.912], [6.716, 5.608, 6.772], [0.164, 1.225, 12.183], [8.079, 3.522, 7.369], [2.84, 0.066, 7.544], [6.01, 0.874, 8.534], [4.476, 3.461, 10.284], [5.057, 2.26, 6.192], [9.622, 5.495, 6.571], [9.739, 1.641, 10.89], [7.052, 0.654, 11.233], [3.342, 8.028, 7.819], [1.396, 0.926, 5.464], [5.08, 5.308, 6.76], [3.34, 10.138, 11.404], [3.975, 5.418, 15.017], [7.493, 1.018, 7.855], [4.265, 9.335, 12.439], [3.727, 5.784, 13.439], [1.676, 6.366, 6.359], [3.329, 5.745, 10.73], [10.395, 5.615, 12.364], [10.071, 2.94, 9.991], [4.261, 6.503, 5.961], [3.47, 9.615, 9.895], [2.698, 3.653, 12.178], [0.707, 5.04, 6.708], [9.217, 9.435, 10.399], [0.707, 1.94, 7.736], [3.527, 1.238, 11.506], [5.08, 1.998, 7.805], [6.418, 0.337, 12.663], [9.193, 4.173, 22.715], [3.525, 7.075, 18.33], [5.893, 0.025, 16.97], [3.942, 1.586, 23.821], [7.442, 1.587, 23.823], [10.284, 4.674, 15.918], [5.691, 5.535, 24.196], [2.15, 8.367, 18.92], [3.684, 9.746, 18.458], [5.562, 4.384, 20.611], [7.004, 2.061, 19.364], [9.3, 8.468, 18.554], [0.438, 8.309, 22.439], [9.194, 2.73, 24.245], [3.941, 8.308, 22.436], [2.11, 6.99, 20.423], [7.861, 8.782, 14.075], [3.946, 5.587, 22.237], [5.133, 4.286, 14.99], [0.572, 7.141, 18.216], [7.436, 8.307, 22.438], [9.186, 9.421, 22.722], [7.44, 5.588, 22.237], [9.187, 0.287, 24.195], [2.163, 4.388, 20.597], [0.493, 5.77, 20.08], [5.689, 9.425, 22.725], [7.446, 3.058, 22.429], [2.191, 2.728, 24.239], [0.392, 0.624, 20.155], [6.896, 2.263, 14.893], [5.638, 3.456, 18.811], [9.315, 6.955, 20.084], [0.442, 5.589, 22.236], [5.694, 4.175, 22.714], [5.69, 0.29, 24.202], [0.438, 6.832, 23.825], [9.351, 4.43, 20.506], [3.94, 6.833, 23.825], [7.381, 4.62, 18.669], [9.186, 7.976, 24.25], [9.124, 1.605, 20.556], [8.893, 3.023, 19.122], [2.313, 1.931, 17.167], [7.41, 6.108, 20.019], [0.44, 1.585, 23.819], [2.189, 5.533, 24.192], [3.944, 3.057, 22.427], [2.19, 0.286, 24.192], [0.438, 0.338, 22.236], [8.567, 2.577, 17.165], [7.558, 0.292, 20.122], [7.436, 6.832, 23.826], [0.994, 4.689, 18.36], [2.244, 3.032, 18.876], [2.189, 9.42, 22.72], [3.854, 0.331, 20.164], [3.874, 5.846, 20.066], [8.714, 0.474, 15.478], [4.263, 1.865, 18.968], [2.172, 1.609, 20.337], [8.266, -0.067, 18.209], [3.947, 0.338, 22.238], [2.189, 7.976, 24.248], [3.907, 0.768, 16.81], [7.508, 7.588, 18.471], [7.437, 0.338, 22.239], [0.442, 3.058, 22.425], [5.687, 7.979, 24.254], [2.193, 4.172, 22.714], [9.19, 5.535, 24.194], [5.692, 2.732, 24.24], [1.069, 5.676, 16.583], [5.465, 8.079, 17.375], [2.77, 8.437, 14.309], [8.363, 4.295, 14.404], [9.214, 9.566, 20.495], [3.862, 4.423, 18.571], [9.994, 4.147, 12.817], [6.098, 9.073, 13.377], [0.59, 9.821, 18.548], [5.131, 9.09, 14.906], [7.491, 1.131, 16.594], [8.139, 6.502, 15.637], [0.853, 7.189, 15.445], [0.255, 2.176, 18.782], [9.55, 8.72, 16.555], [5.579, 6.905, 20.022], [0.414, 0.437, 16.362], [2.6, 4.888, 15.743], [5.626, 2.632, 16.932], [4.239, 1.671, 15.019], [9.217, 7.738, 14.926], [9.624, 6.641, 13.375], [5.715, 9.998, 20.526], [2.617, 9.918, 16.06]]}, "run_times": ["melt and quench of 2 cells with the learned potential PET-MAD, 64 runs (168 atoms): 2,310 to 6,753 s each on 4 vCPUs (AMD EPYC, Intel Xeon).", "r²SCAN relaxation, 128 runs (168 atoms): 128 to 709 s each on 16 vCPUs (AMD EPYC, Intel Xeon).", "HSE06 single point, 4 runs (168 atoms): 451 to 754 s each on 16 vCPUs (AMD EPYC)."]}